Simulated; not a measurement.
{"formula": "Cs3Rb2PuO6", "space_group": "C2/m", "property": "refractive index and optical absorption", "method": {"name": "r²SCAN by independent particles, moved to HSE06's gap, without excitons, local fields, phonons or spin–orbit coupling", "program": "dft", "known_error": "We have no test on magnets, and in our tests on 54 other crystals with direct gaps over 1.2 eV, it missed the refractive index measured below the gap by 3% on average."}, "notes": ["In a magnet one shift for all transitions is crude, and those within an ion's own shell, which colour many such crystals, are missing. With Pu, spin–orbit coupling could lower the edge by anything from almost nothing to about 1.2 eV, and no value from this spectrum is corrected for that. If p, d or f levels of Pu form a band edge, spin–orbit coupling mixes them, which can brighten a weak or forbidden transition, though not one that parity forbids. r²SCAN misplaces the f levels of Pu, so the transitions from or to them are unreliable.", "Spin–orbit coupling, which is left out, splits a partly filled f shell, and may change the gap and this spectrum markedly.", "The onsets share the error of HSE06's gap. We have no test on such magnets, and in our tests on four magnetic dioxides of actinides HSE06 missed the measured gap by 0.3 eV on average.", "Coordinates of k are in the reciprocal axes of the conventional cell.", "The remaining notes are on the crystal's structure and ground state.", "A partly filled 5f shell has several states in r²SCAN, and a calculation can end in one that is up to 0.1 eV per atom above the lowest, with another gap and another ranking of the magnetic orders.", "r²SCAN puts the filled 5f levels of plutonium too high and the empty ones too low, so the real gap may be much wider than r²SCAN's, as it was by 1.5 to 2 eV in our tests of three dioxides.", "With spin–orbit coupling a gap in r²SCAN is usually too narrow, so it needn't be nearer the real one than the gap without.", "r²SCAN can choose the wrong magnetic order, or give one to a crystal that really has none."], "caution": "The crystal's structure or ground state is in some doubt; see the notes after the results.", "structure": {"cell": {"a": 6.857, "b": 11.822, "c": 6.869, "beta": 108.78}, "sites": [["Cs", "2a", 0, 0, 0], ["Cs", "4g", 0, 0.3293, 0], ["Rb", "4h", 0, 0.1661, 0.5], ["Pu", "2d", 0, 0.5, 0.5], ["O", "4i", 0.3223, 0, 0.6873], ["O", "8j", 0.1801, 0.3798, 0.6781]], "relaxed_in": "r²SCAN", "starting_structure": "a calculated one from the Alexandria database"}, "values": {"refractive_index_at_long_wavelengths": 1.91, "electronic_permittivity": 3.64, "refractive_index_at_589_nm": 1.98, "refractive_index_at_589_nm_by_polarisation": {"along a": 1.96, "along b": 1.97, "perpendicular to the ab plane": 2.0}, "birefringence_at_long_wavelengths": 0.035, "birefringence_at_589_nm": 0.043, "abbe_number": 16, "onset_of_direct_absorption_at_1_per_μm_eV": 3.5, "onset_above_band_gap_eV": 0.09, "onset_of_direct_absorption_at_10_per_μm_eV": 3.59, "direct_absorption_at_589_nm_per_μm": 0, "efficiency_of_an_ideal_solar_cell_0.5_μm_thick_by_direct_absorption_percent": 1.3}, "ground_state": {"method": "r²SCAN", "program": "dft", "energy_above_hull_meV_per_atom": 0, "magnetic_order": "ferromagnetic", "kind_of_order_is_decided_in_this_method": false}, "notes_on_the_results": {"notes": ["Every transition is moved up by 1.07 eV, which makes the least direct gap 3.47 eV, as in HSE06. The band gap in HSE06 is 3.41 eV, and without phonons nothing is absorbed between the two.", "The transition across r²SCAN's least direct gap, at the zone-boundary point k = (0.5, 0.5, −0.5), is forbidden or nearly so: its Kane energy 2|p|²/m is under 0.01 eV. The first transition at that point whose mean Kane energy is 1 eV or more lies 2.43 eV higher.", "The polarisations' onsets lie close together: their spread, from where one reaches 1 per μm to where all do, is 0.04 eV.", "Up to 10 eV, the mean ε₂, smoothed by 0.1 eV, has 6 peaks, of which the lowest in energy and the most prominent are 3.2 at 3.9 eV, 5.0 at 5.9 eV, 5.0 at 6.9 eV and 2.9 at 7.7 eV.", "The remaining notes are on the crystal's structure and ground state.", "The ground state's moments on plutonium are the spins alone, without the orbital moments that spin–orbit coupling brings. The real moments on plutonium, and their order, may be quite different, or they may vanish.", "The magnetic order is undecided, since the lowest states are too close to rank with confidence."]}, "run_times": {"this_property": ["HSE06 single point with band energies, 2 runs (12 atoms, 3×3×3 k-mesh, bands at 5 k-points, spin-polarised): 2.6 to 3.6 min each on 16 vCPUs (Intel Xeon).", "PBEsol+U single point, 2 runs (12 atoms, 12 k-points, spin-polarised): 9 to 12 s each on 4 vCPUs (Intel Xeon).", "PBEsol+U search for the lowest filling of the orbitals (12 atoms, 12 k-points, spin-polarised, light settings): 69 s on 4 vCPUs (Intel Xeon).", "r²SCAN single point with independent-particle optics, 2 runs (12 atoms, 180 k-points, spin-polarised): 40 s (1 k-point for the optics, 33 empty bands) and 9.1 min (62 empty bands, k·p interpolation between the k-points) on 16 vCPUs (Intel Xeon).", "Together these used 4.4 vCPU-hours."]}}